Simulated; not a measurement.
{"title": "HCl breaking the last Si–O back bond of (*O)SiF₃, on α-cristobalite SiO₂(101) with 4.9 F per nm² (after 2 HF)", "sort": "cleavage of the last back bond", "process": "chemical etching, by neutral molecules or atoms in a vacuum, with no ions, light or solvent", "equation": "(*O)SiF₃ + HCl(g) → *OH + SiClF₃(g)", "notation": "A star marks an atom that is bound to the rest of the solid, a dot a dangling bond, and (g) one molecule or atom in the gas.", "surface": "α-cristobalite SiO₂(101) with 4.9 F per nm². The surface had already been through (*O)₃SiF + HF(g) → (*O)₂SiF₂ + *OH. Then came (*O)₂SiF₂ + HF(g) → (*O)SiF₃ + *OH. Each earlier step gave the lowest such product that a search found, whatever its barrier.", "molecules": ["HCl, hydrogen chloride"], "series": [{"series": "A molecule breaks one of a surface atom's bonds (the proton's relay: none; the surface: α-cristobalite SiO₂(101) with 4.9 F per nm²; the site: 1; the bond: to *O (a back bond); the atom's end groups: F₃; the atom's bonds to the solid: 1; the earlier steps: 2 × HF)", "what_changes": "the etchant", "here": "HCl"}, {"series": "A molecule breaks one of a surface atom's bonds (the etchant: HCl; the proton's relay: none; the atom's end groups: F₃; the atom's bonds to the solid: 1; the earlier steps: 2 × HF; the kind of bond: one to the solid)", "what_changes": "the surface and its site", "here": "α-cristobalite SiO₂(101) with 4.9 F per nm²; site 1; (*O)SiF₃; bond to *O (a back bond)"}, {"series": "A molecule breaks one of a surface atom's bonds (the etchant: HCl; the proton's relay: none; the surface: α-cristobalite SiO₂(101) with 4.9 F per nm²; the site: 1; the atom's end groups at first: F; the kind of bond: one to the solid; the earlier steps' gas: HF)", "what_changes": "the number of earlier steps on that atom", "here": "2, (*O)SiF₃, bond to *O (a back bond)"}], "method": {"slab": "The slab was cut from the bulk crystal, with two sheets of tetrahedra. Its lowest layers are held at the bulk's places, and their cut bonds are capped with H. Its top was annealed with the learned potential PET-MAD-S 1.6, and r²SCAN+rVV10 then chose among several forms. For this record DFT relaxed all but the 40 held atoms of the slab's 108 (Si₃₂H₁₀O₅₆F₁₀), in a periodic cell of 12.86 by 12.86 Å at 99° (1.63 nm²) that is 25 Å high. The cell's sides and the held atoms' places were set beforehand, with our DFT code, another plane-wave PAW code.", "dft": "Plane-wave PAW DFT in VASP 6.6.1, with a cutoff of 500 eV, the Γ point alone, Gaussian smearing of 0.01 eV and a dipole correction. Each gas is one molecule in a box, at the same cutoff. The PAW datasets are VASP's Cl_h, F_GW_new, H_GW, O_GW_new and Si, whose projectors are applied in real space on slabs. Structures were converged on r²SCAN+rVV10's own forces, to 0.03 eV/Å unless a doubt says otherwise, by our optimiser, in which a learned potential only chooses the next point. Each energy is then a single point from a fresh start, with its total moment held at a whole number. Where a closed shell on a slab had orbitals that polarise easily, or a narrow gap, a start with opposed moments was tried too, and a triplet if that won, if the gap was narrow or, in r²SCAN+rVV10, if one atom had filled and empty levels close together. A molecule with a small gap was tried at other total moments. Other methods began from r²SCAN+rVV10's moments, and on a slab kept an open shell's total. The lowest state is given, and that search can miss a lower one. The values in HSE06-D3(BJ), rev-vdW-DF2 and RPBE are such single points on r²SCAN+rVV10's structures, and not those methods' own minima or saddles. RPBE has no dispersion term, so can put a state that dispersion binds, as it does a large adsorbed molecule, far too high. Short launches in RPBE start each run, seed its spins, and print the charges of r²SCAN+rVV10's orbitals, which they then hold still. Their energies and forces, of which VASP can warn, aren't used. HSE06's exact exchange is on VASP's coarser grid (PRECFOCK = Fast), which by an estimate puts about 1% of such cases off by 0.02 to 0.05 eV, or over 10% of a small value.", "search": "Paths were searched with the potential PET-MAD (PET-MAD-S 1.6, learned from r²SCAN without spin), with D3(BJ) added. From 1 choice of reacting atoms it relaxed 97 poses with the bonds half made, tried to climb from 4 of them to saddles, and drove the bonds from 10 other starts, and found 9 paths, repeats included. 3 of the lowest paths were then tried in DFT. The record gives one that runs downhill from the gas if there is one, and otherwise the lowest, preferring those without side reactions. Each saddle has a negative curvature in DFT, and was followed down on both sides. A lower path, or another reaction altogether, may exist. Any barrier between the gas and the path's start wasn't searched for in DFT. Beside those counts, a second search from 24 new starts, with another learned potential, offered DFT one further path. The lowest product was also sought by a second search, from new starts.", "clusters": "A value “on a cluster” is the slab's in HSE06-D3(BJ), plus the named method's less HSE06-D3(BJ)'s on H8ClF3O2Si3, which is cut from each structure around the reacting atoms, with H on its 6 cut bonds. A gas is its own cluster. Those runs are PySCF's, all-electron and scalar-relativistic (X2C), with density fitting and no counterpoise correction. The functionals are in x2c-TZVPPall with added diffuse functions, and the VV10 and rVV10 terms are evaluated on densities that were converged without them. CCSD(T) is on restricted Hartree–Fock orbitals in x2c-TZVPPall, with a frozen core, and without the empty natural orbitals that MP2 and HSE06 hardly fill. MP2 adds those orbitals and the step to x2c-QZVPPall with diffuse functions, without extrapolating. Whatever the cluster leaves out, such as most of a molecule's binding by dispersion, stays the hybrid's. As a test of the cut, the change from r²SCAN+rVV10 to HSE06-D3(BJ) in the barrier differs by 0.08 eV between cluster and slab, or 6% of that value. In six steps of deposition, ωB97M-V's values on a cluster lay a mean 0.07 eV (6%) from its values on the whole slab in our DFT code, mostly binding more, and 0.19 eV (25%) for one adsorption.", "zero_point_terms": "They are harmonic, from the vibrations of 8 atoms at and around the reacting bonds, with all the others held. DFT's are from central differences of 0.03 Å, which soften the turning of an X–H, so that a free H₂'s or HF's reads up to about 200i cm⁻¹. "}, "known_errors": ["Where 17 saddles from the same search were set against experiments, mostly for small molecules on silicon and metals, r²SCAN+rVV10's energy from the gas was off by 0.38 eV on average (70% of their mean size), and too low in 16. Against seven measured activation energies of eliminations from silanes, halodisilanes and germanes in the gas, r²SCAN+rVV10 with zero-point terms was off by 0.18 eV on average (8%), and missed our mark on the changes between like reactions (0.28 eV off, or about 100% of their mean size). On those molecules ωB97M-V (7%) and CCSD(T) (5%) met our marks. The highest step of one atom's removal didn't predict the measured activation energies of eight whole etches of Si and SiO₂, and missed our mark. Three of those, all by halogens or their atoms, had a stage for which no path to a stable product was found, and the other five were off by 0.8 eV on average (about 80%). These checks, and any counts of repeated searches, are from calculations in our DFT code, another code. The quickest 26 of 28 steps that were searched afresh in both codes had the same sort of outcome, though in one a search found only a part of the path. Their r²SCAN+rVV10 barriers and other energies differed by a mean 0.018 eV (under 2%), and by at most 0.05 eV but for two reaction energies (0.13 and 0.28 eV), whose searches probably found different products. The other 2 weren't compared.", "In a random 44 steps with a whole barrier, a harder search from another seed moved that by a mean 0.04 eV (3%), and lowered no highest saddle by over 0.05 eV, but in two it found only a barrier 0.3 or 0.5 eV (5 or 48%) higher. Of eight with a partial or stray path, it lowered one by 1.05 eV (75% of those barriers' mean). Of 11 with no barrier, it gave a saddle in one. ", "Energies are electronic ones, extrapolated to no smearing, with no zero-point, thermal or entropy terms and no spin–orbit coupling. They hold for this slab and coverage, and the slab's size wasn't varied for this case.", "A surface that earlier steps prepared may not be in its lowest form. "], "reacting_bonds": {"mechanism_searched": "The reacting Si atom gains Cl, and the O atom from which it parts gains H.", "site_and_mechanism": "directly", "bonds_to_form": ["Si81–Cl109", "O85–H110"], "bonds_to_break": ["Cl109–H110", "Si81–O85"]}, "outcome": "One saddle was found on the path.", "values": [{"quantity": "barrier", "definition": "The energy of the saddle less that of the adsorbed complex. The path itself starts 0.07 eV above the latter, and no barrier between those two was calculated.", "eV": {"r²SCAN+rVV10": 1.37, "CCSD(T) on a cluster": 1.57, "HSE06-D3(BJ)": 1.35, "rev-vdW-DF2": 1.35, "RPBE": 1.71, "ωB97M-V on a cluster": 1.4}, "agreement": "The slab's 3 methods with dispersion span 0.02 eV, or 1% of r²SCAN+rVV10's value.", "zero_point_term_to_add_eV": {"r²SCAN+rVV10": -0.01}}, {"quantity": "saddle's energy from the gas", "definition": "The energy of the saddle less that of the reactants apart. It's negative where the saddle lies below the gas's level.", "eV": {"r²SCAN+rVV10": 1.08, "CCSD(T) on a cluster": 1.34, "HSE06-D3(BJ)": 1.08, "rev-vdW-DF2": 1.08, "RPBE": 1.79, "ωB97M-V on a cluster": 1.15}, "agreement": "The slab's 3 methods with dispersion agree on the sign, and span 0.00 eV, or 0% of r²SCAN+rVV10's value. RPBE, without dispersion, has the same sign as r²SCAN+rVV10.", "zero_point_term_to_add_eV": {"r²SCAN+rVV10": 0.03}}, {"quantity": "reverse barrier", "definition": "The energy of the saddle less that of the path's end.", "eV": {"r²SCAN+rVV10": 1.04, "CCSD(T) on a cluster": 1.18, "HSE06-D3(BJ)": 1.04, "rev-vdW-DF2": 1.02, "RPBE": 1.56, "ωB97M-V on a cluster": 1.07}, "agreement": "The slab's 3 methods with dispersion span 0.02 eV, or 2% of r²SCAN+rVV10's value.", "zero_point_term_to_add_eV": {"r²SCAN+rVV10": -0.1}}, {"quantity": "largest rise", "definition": "Each method's own largest rise from one state to a later one, between the reactants and the products, among the states that it calculated. In r²SCAN+rVV10 it's from the adsorbed complex to the saddle.", "eV": {"r²SCAN+rVV10": 1.37, "CCSD(T) on a cluster": 1.57, "HSE06-D3(BJ)": 1.35, "rev-vdW-DF2": 1.35, "RPBE": 1.79, "ωB97M-V on a cluster": 1.4}, "agreement": "The slab's 3 methods with dispersion span 0.02 eV, or 1% of r²SCAN+rVV10's value.", "zero_point_term_to_add_eV": {"r²SCAN+rVV10": -0.01}}, {"quantity": "adsorption energy", "definition": "The energy of the adsorbed complex less that of the reactants apart. It's negative where the gas binds, before it reacts. Only places near the reacting sites were searched.", "eV": {"r²SCAN+rVV10": -0.3, "CCSD(T) on a cluster": -0.23, "HSE06-D3(BJ)": -0.27, "rev-vdW-DF2": -0.27, "RPBE": 0.08, "ωB97M-V on a cluster": -0.25}, "agreement": "The slab's 3 methods with dispersion agree on the sign, and span 0.03 eV, or 10% of r²SCAN+rVV10's value. RPBE, without dispersion, has the opposite sign to r²SCAN+rVV10.", "zero_point_term_to_add_eV": {"r²SCAN+rVV10": 0.05}}, {"quantity": "reaction energy", "definition": "The energy of the products apart less that of the reactants apart. It's negative where the step releases energy. The surface after was relaxed from this path's end, and may not be in its lowest form.", "eV": {"r²SCAN+rVV10": 0.47, "CCSD(T) on a cluster": 0.56, "HSE06-D3(BJ)": 0.46, "rev-vdW-DF2": 0.36, "RPBE": 0.01, "ωB97M-V on a cluster": 0.5}, "agreement": "The slab's 3 methods with dispersion agree on the sign, and span 0.11 eV, or 23% of r²SCAN+rVV10's value.", "zero_point_term_to_add_eV": {"r²SCAN+rVV10": 0.1}}, {"quantity": "reaction energy to the lowest product found", "definition": "The same equation's energy, to the lowest product of a separate search over sites and conformers, which a learned potential proposed and DFT relaxed. No path to that product was calculated. This case's series take this value. Its route or site: directly. In it O85 is bonded to H110 and Si61; H110 is bonded to O85.", "eV": {"r²SCAN+rVV10": 0.37, "HSE06-D3(BJ)": 0.35, "rev-vdW-DF2": 0.28, "RPBE": -0.08}, "agreement": "The slab's 3 methods with dispersion agree on the sign, and span 0.09 eV, or 24% of r²SCAN+rVV10's value. RPBE, without dispersion, has the opposite sign to r²SCAN+rVV10."}, {"quantity": "reaction energy before anything leaves", "definition": "The energy of the path's end less that of the reactants apart.", "eV": {"r²SCAN+rVV10": 0.04, "CCSD(T) on a cluster": 0.16, "HSE06-D3(BJ)": 0.05, "rev-vdW-DF2": 0.06, "RPBE": 0.23, "ωB97M-V on a cluster": 0.08}, "agreement": "The slab's 3 methods with dispersion agree on the sign, and span 0.02 eV. RPBE, without dispersion, has the same sign as r²SCAN+rVV10.", "zero_point_term_to_add_eV": {"r²SCAN+rVV10": 0.13}}, {"quantity": "desorption energy of what leaves", "definition": "The energy of the products apart less that of the path's end. It includes the surface's relaxation afterwards, and no barrier to it was searched for.", "eV": {"r²SCAN+rVV10": 0.44, "CCSD(T) on a cluster": 0.4, "HSE06-D3(BJ)": 0.41, "rev-vdW-DF2": 0.3, "RPBE": -0.22, "ωB97M-V on a cluster": 0.42}, "agreement": "The slab's 3 methods with dispersion agree on the sign, and span 0.14 eV, or 32% of r²SCAN+rVV10's value. RPBE, without dispersion, has the opposite sign to r²SCAN+rVV10.", "zero_point_term_to_add_eV": {"r²SCAN+rVV10": -0.02}}], "rate_constants": {"about": "log₁₀ of rates in s⁻¹ over one saddle at one site, by harmonic transition-state theory. Each takes its method's energies, and r²SCAN+rVV10's quantum vibrations of the atoms that the zero-point terms cover, with those under 50 cm⁻¹ raised to that. The spread is that of the methods with dispersion. It isn't the whole error, since tunnelling, other paths, anharmonic motion and the other atoms' entropy are left out. None is given where a barrier is too low for the theory, or from a molecule that the method binds by under 3kT. They haven't been checked against measurements, and aren't rates of growth or etching.", "tables": [{"of": "From the gas over the saddle. It's for a free site and an ideal gas at 1 Torr, and holds while adsorbed molecules mostly desorb again. None is given where they would mostly fill the site.", "rates": [{"celsius": 25, "log10_per_second": {"r²SCAN+rVV10": -16.6, "CCSD(T) on a cluster": -21.0, "HSE06-D3(BJ)": -16.7, "rev-vdW-DF2": -16.7, "RPBE": -28.6, "ωB97M-V on a cluster": -17.8}, "spread_in_decades": 4.4}, {"celsius": 250, "log10_per_second": {"r²SCAN+rVV10": -8.8, "CCSD(T) on a cluster": -11.3, "HSE06-D3(BJ)": -8.8, "rev-vdW-DF2": -8.8, "RPBE": -15.6, "ωB97M-V on a cluster": -9.4}, "spread_in_decades": 2.5}, {"celsius": 600, "log10_per_second": {"r²SCAN+rVV10": -4.5, "CCSD(T) on a cluster": -6.0, "HSE06-D3(BJ)": -4.5, "rev-vdW-DF2": -4.5, "RPBE": -8.6, "ωB97M-V on a cluster": -4.9}, "spread_in_decades": 1.5}]}, {"of": "From the adsorbed complex over the saddle. The molecule can desorb instead, so this doesn't rank gases by how readily they react.", "rates": [{"celsius": 25, "log10_per_second": {"r²SCAN+rVV10": -11.4, "CCSD(T) on a cluster": -14.8, "HSE06-D3(BJ)": -11.1, "rev-vdW-DF2": -11.0, "RPBE": null, "ωB97M-V on a cluster": -11.9}, "spread_in_decades": 3.8}, {"celsius": 250, "log10_per_second": {"r²SCAN+rVV10": -1.8, "CCSD(T) on a cluster": -3.7, "HSE06-D3(BJ)": -1.6, "rev-vdW-DF2": -1.6, "RPBE": null, "ωB97M-V on a cluster": -2.1}, "spread_in_decades": 2.1}, {"celsius": 600, "log10_per_second": {"r²SCAN+rVV10": 3.3, "CCSD(T) on a cluster": null, "HSE06-D3(BJ)": null, "rev-vdW-DF2": null, "RPBE": null, "ωB97M-V on a cluster": null}}]}, {"of": "Backwards from the path's end over the saddle. The molecule can desorb instead, so this doesn't rank gases by how readily they react.", "rates": [{"celsius": 25, "log10_per_second": {"r²SCAN+rVV10": -4.2, "CCSD(T) on a cluster": -6.6, "HSE06-D3(BJ)": -4.2, "rev-vdW-DF2": -3.9, "RPBE": null, "ωB97M-V on a cluster": -4.7}, "spread_in_decades": 2.7}, {"celsius": 250, "log10_per_second": {"r²SCAN+rVV10": 2.6, "CCSD(T) on a cluster": 1.2, "HSE06-D3(BJ)": 2.6, "rev-vdW-DF2": 2.7, "RPBE": null, "ωB97M-V on a cluster": 2.3}, "spread_in_decades": 1.5}, {"celsius": 600, "log10_per_second": {"r²SCAN+rVV10": 6.1, "CCSD(T) on a cluster": 5.3, "HSE06-D3(BJ)": 6.2, "rev-vdW-DF2": 6.3, "RPBE": null, "ωB97M-V on a cluster": 6.0}, "spread_in_decades": 1.0}]}]}, "states": {"about": "All of these are r²SCAN+rVV10's, unless a key names another method. An atom's number is its place in the cell, and a bonded neighbour is any atom within about 1.3 times the sum of the covalent radii, which at a saddle can be a mere contact. Energies count from the surface before the step, with any arriving gas far away. An imaginary wavenumber is from DFT's curvature along a direction that the optimiser's model gave, so its size is roughly a lower limit. Stiff vibrations are the harmonic ones above 1300 cm⁻¹, of the atoms around the reacting bonds alone. A slab's gap and edges are those of the whole thin slab at its k-points, surface states and underside included, so they aren't the material's own. Where a molecule has no bound empty level, its LUMO is a state of its box. The dipole is the whole cell's, and is positive where its positive end is on top. Bader's charges are from VASP's smooth valence density, in basins that critic2 found, and in tests lay up to 0.23 e from those of our DFT code (about 6% of Si's, and 10% of H's). ", "in_order": [{"state": "the surface before the step", "is": "a minimum", "lengths_Å": {"Si81–O85": 1.6}, "bonded_neighbours_Å": {"Si81": "F107 1.56, F101 1.57, F105 1.57, O85 1.60", "O85": "Si81 1.60, Si61 1.62"}, "bader_charges_e": {"Si81": 3.28, "O85": -1.62}, "gap_eV": {"r²SCAN+rVV10": 6.9, "HSE06-D3(BJ)": 8.1}, "band_edges_from_the_vacuum_eV": {"r²SCAN+rVV10": {"highest_filled": -9.17, "lowest_empty": -2.26}, "HSE06-D3(BJ)": {"highest_filled": -10.12, "lowest_empty": -2.02}}, "dipole_e_Å": -0.98, "angles_deg": {"Si81–O85–Si61": 142}}, {"state": "the arriving gas", "is": "a molecule of HCl", "lengths_Å": {"Cl109–H110": 1.28}, "stiff_vibrations_per_cm": [2979], "bonded_neighbours_Å": {"Cl109": "H110 1.28", "H110": "Cl109 1.28"}, "bader_charges_e": {"Cl109": -0.3, "H110": 0.3}, "homo_lumo_gap_eV": {"r²SCAN+rVV10": 7.79, "HSE06-D3(BJ)": 8.3}}, {"state": "the adsorbed complex", "is": "a minimum off the path, the lowest that was found with the gas whole, which may lie at another site", "energy_eV": -0.3, "lengths_Å": {"Cl109–H110": 1.29, "Cl109–H108": 2.23, "H110–F102": 2.02}, "stiff_vibrations_per_cm": [2880], "bonded_neighbours_Å": {"F102": "Si82 1.59", "H108": "O78 0.97", "Cl109": "H110 1.29", "H110": "Cl109 1.29"}, "bader_charges_e": {"F102": -0.84, "H108": 0.69, "Cl109": -0.3, "H110": 0.34, "sum over the atoms from the gas": 0.04}, "gap_eV": {"r²SCAN+rVV10": 6.8, "HSE06-D3(BJ)": 7.96}, "dipole_e_Å": -0.81}, {"state": "the path's start", "is": "a minimum", "energy_eV": -0.23, "lengths_Å": {"Si81–Cl109": 3.47, "O85–H110": 2.98, "Cl109–H110": 1.3, "Si81–O85": 1.61}}, {"state": "the saddle", "is": "a saddle", "energy_eV": 1.08, "lengths_Å": {"Si81–Cl109": 2.17, "O85–H110": 1.29, "Cl109–H110": 2.58, "Si81–O85": 1.77}, "angles_deg": {"H110–Cl109–Si81": 64, "O85–Si81–Cl109": 87, "Cl109–H110–O85": 83, "Si81–O85–H110": 111}, "imaginary_wavenumber_per_cm": 402, "stiff_vibrations_per_cm": [1590], "bonded_neighbours_Å": {"Si81": "F107 1.59, F105 1.63, F101 1.65, O85 1.77, Cl109 2.17", "O85": "Si61 1.64, Si81 1.77", "Cl109": "Si81 2.17", "H110": "O78 1.14"}, "bader_charges_e": {"Si81": 3.23, "O85": -1.57, "Cl109": -0.75, "H110": 0.69}, "gap_eV": {"r²SCAN+rVV10": 5.13, "HSE06-D3(BJ)": 6.13}, "dipole_e_Å": -1.63, "other_bonds_since_the_reactants": "O78–H110 formed"}, {"state": "the path's end", "is": "a minimum", "energy_eV": 0.04, "lengths_Å": {"Si81–Cl109": 1.99, "O85–H110": 0.97, "Cl109–H110": 3.52, "Si81–O85": 3.07}, "stiff_vibrations_per_cm": [3590], "bonded_neighbours_Å": {"Si81": "F107 1.56, F101 1.57, F105 1.58, Cl109 1.99", "O85": "H110 0.97, Si61 1.61", "Cl109": "Si81 1.99", "H110": "O85 0.97"}, "bader_charges_e": {"Si81": 3.21, "O85": -1.49, "Cl109": -0.72, "H110": 0.69}, "gap_eV": {"r²SCAN+rVV10": 6.86, "HSE06-D3(BJ)": 8.03}, "dipole_e_Å": -0.82}, {"state": "the surface after the step", "is": "a minimum", "lengths_Å": {"O85–H110": 0.97}, "stiff_vibrations_per_cm": [3690], "bonded_neighbours_Å": {"O85": "H110 0.97, Si61 1.60", "H110": "O85 0.97"}, "bader_charges_e": {"O85": -1.47, "H110": 0.68}, "gap_eV": {"r²SCAN+rVV10": 6.78, "HSE06-D3(BJ)": 8.0}, "band_edges_from_the_vacuum_eV": {"r²SCAN+rVV10": {"highest_filled": -9.11, "lowest_empty": -2.33}, "HSE06-D3(BJ)": {"highest_filled": -10.08, "lowest_empty": -2.08}}, "dipole_e_Å": -1.02}, {"state": "the leaving gas", "is": "a molecule of SiClF₃", "lengths_Å": {"Si81–Cl109": 2.0}, "bonded_neighbours_Å": {"Si81": "F101 1.57, F105 1.57, F107 1.57, Cl109 2.00", "Cl109": "Si81 2.00"}, "bader_charges_e": {"Si81": 3.22, "Cl109": -0.73}, "homo_lumo_gap_eV": {"r²SCAN+rVV10": 8.68, "HSE06-D3(BJ)": 9.21}}]}, "structures": {"about": "Positions in Å of the reacting groups and the atoms that hold them, with the vacuum along +z. The minima and saddles are r²SCAN+rVV10's. The slab is periodic in its plane, so two bonded atoms may be printed a cell apart.", "the path's start": "Si61 7.62 13.94 11.75; O78 3.95 13.15 12.35; Si81 7.25 12.44 14.33; O85 6.87 13.08 12.91; F101 8.62 11.67 14.23; F105 6.12 11.41 14.69; F107 7.45 13.49 15.46; Cl109 4.62 14.59 15.05; H110 4.24 14.03 13.94", "the saddle": "Si61 7.56 13.94 11.78; O78 4.36 12.66 11.98; Si81 6.65 12.74 14.51; O85 6.49 13.28 12.83; F101 8.13 12.15 14.11; F105 5.99 11.25 14.57; F107 7.25 13.47 15.79; Cl109 4.74 13.71 14.88; H110 5.28 13.18 12.42", "the path's end": "Si61 7.52 13.94 11.81; O78 3.97 12.93 12.30; Si81 7.24 11.65 15.48; O85 6.60 13.23 12.92; F101 8.49 11.67 14.54; F105 6.01 11.06 14.70; F107 7.54 10.65 16.65; Cl109 6.84 13.46 16.21; H110 5.65 13.44 12.90"}, "run_times": ["search for the lowest product with the learned potential PET-MAD and D3(BJ), 3 runs (106 to 110 atoms): 263 to 512 s each on 16 vCPUs (AMD EPYC).", "relaxations with the learned potential PET-MAD and D3(BJ) (108 atoms): 595 s on 8 vCPUs (AMD EPYC).", "search for the step's paths with the learned potential PET-MAD and D3(BJ) (110 atoms): 1,920 s on 16 vCPUs (AMD EPYC).", "starts for a second search with the learned potential PET-MAD and D3(BJ) (110 atoms): 382 s on 8 vCPUs (AMD EPYC).", "searches for saddles and their ends with a learned potential, and not DFT (110 atoms): 34 s on one shared H100.", "single points on a second search's paths with the learned potential PET-MAD and D3(BJ) (110 atoms): 82 s on 4 vCPUs (AMD EPYC).", "first guesses at the step's saddles with the learned potential PET-MAD and D3(BJ) (110 atoms): 383 s on 16 vCPUs (AMD EPYC).", "relaxations with a learned potential, and not DFT (105 atoms): 23 s on one shared H100.", "checks of the proposed structures with the learned potential PET-MAD and D3(BJ) (110 atoms): 31 s on 8 vCPUs (AMD EPYC).", "single points of a molecule or a capped cluster in HSE06-D3(BJ), ωB97M-V, r²SCAN+rVV10, in a triple-zeta basis, in PySCF, 7 runs (2 to 17 atoms): 6 to 148 s each on 8 vCPUs (AMD EPYC).", "CCSD(T) of a molecule or a capped cluster in a triple-zeta basis, with MP2 in a quadruple-zeta one, in PySCF, 4 runs (15 to 17 atoms): 322 to 824 s each on 16 vCPUs (AMD EPYC, Intel Xeon).", "CCSD(T) of a molecule or a capped cluster in a triple-zeta basis, with MP2 in a quadruple-zeta one, in PySCF, 3 runs (2 to 12 atoms): 8 to 42 s each on 8 vCPUs (AMD EPYC)."]}